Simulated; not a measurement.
{"material": "amorphous SiO₂/largely crystalline HfO₂ with an oxide layer of 50% Dy and 50% W", "family": "dipole layers between amorphous silica and largely crystalline hafnia", "design": {"dopant": "Dy", "codopant": "W", "share": 50}, "added_cations_1e14_per_cm2": {"Dy": 3.63, "W": 3.63}, "method": "Learned potentials made this structure. NEP89 quenched the two films, and PET-MAD relaxed them, and then, with every mass set to 25 u, melted the middle of the stack at 5000 K, held it at 3200 K for 4.5 ps, cooled it to 1400 K in 9 ps and then to 100 K, and relaxed it. r²SCAN in our DFT code at 500 eV (PAW, Γ point, dipole correction) then relaxed it for up to 12 steps, towards 0.12 eV/Å. Atoms tagged 0 stayed where the potentials put them, and those tagged 2 moved as one body. The undoped stacks' and crystalline oxides' values were calculated beforehand in our DFT code, with the same PAW files. A threshold shift is the vacuum step of a blank, which is the same stack with a layer of HfO₂, less this stack's. The learned potential is poor for open 4f shells, so it melted Y in place of Dy, and only the DFT relaxation tells the two apart. There Dy is trivalent, with its 4f electrons held in the core, so their levels are left out of the gap.", "check_against_measurements": "This method missed its check: for six elements, differences between mean shifts were 0.32 V off, where 0.25 was allowed and predicting no change gives 0.44. That supports a large change's direction, and not its size. The other quantities are unchecked. Measured with Dy alone, in other stacks: about −0.25 V from a 1 nm cap, of which an unknown share reached the interface (Van Elshocht et al., Journal of Vacuum Science and Technology B 27, 209, 2009). No measured shift was compared for W.", "limits": "There is no silicon channel, gate metal or fixed charge, and the layer was put at the interface by hand. The potentials have no explicit long-range electrostatics. PET-MAD's energies favour large dipoles more than r²SCAN's do, so it probably exaggerates differences between layers. The slab's free faces can set its gap. The melt's height is fixed by an assumed volume for each oxide, which the added thickness mostly repeats.", "note": "This is one small glass. Its step scatters from glass to glass by 0.6 to 1.2 V, depending on the layer, so only the mean of many is a prediction. A state's shares are as our DFT code divides it among the atoms, and another division would give other shares.", "caution": "Some of these results are doubtful; see the notes after them.", "zero_of_the_shifts": "The blank only adds HfO₂ to HfO₂, which should shift nothing, yet its vacuum step lies 0.26 ± 0.05 V from that of the stack with no layer, for an unknown cause. So the zero of these shifts is unsure by about that much, and those from the blank were mostly more negative than the measured ones.", "threshold_shift_of_all_cells_V": {"mean": -0.297, "standard_error": 0.073, "cells": 128, "mean_from_the_stack_with_no_layer": -0.032}, "r2SCAN": {"vacuum_step_hafnia_less_silica_eV": -1.468, "slab_gap_eV": 3.04, "highest_filled_state_shares": {"Si": 0.0, "O": 0.95, "Hf": 0.04, "Dy": 0.01, "W": 0.0}, "lowest_empty_state_shares": {"Si": 0.01, "O": 0.4, "Hf": 0.06, "Dy": 0.0, "W": 0.53}, "threshold_shift_V": 0.228, "largest_force_left_eV_per_angstrom": 0.082, "dopants": {"Dy": {"effective_coordination_number": 5.15, "oxygen_bond_angstrom": 2.23, "share_of_its_oxygens_on_Si": 0.39, "share_of_its_oxygens_on_Hf": 0.44}, "W": {"effective_coordination_number": 4.45, "oxygen_bond_angstrom": 1.824, "share_of_its_oxygens_on_Si": 0.21, "share_of_its_oxygens_on_Hf": 0.53}}, "Si_O_Si_bridges": 43, "oxygens_on_one_Si": 10, "O_O_bonds": 0}, "structure_from_the_learned_potentials": {"cell_angstrom": [10.5, 10.5, 30.0], "elements": "Si Si O O O O Si Si O Si Si Si O O Si O O O O O Si Si Si O Si Si O O Si Si O Si O O O O O Si Si O O O O O O O O O O O Si O Si O O O Si O O O Si O O O O O O O O Si Si O O O O O Hf Hf Hf O O O Hf O O O O O Hf O Hf O Hf O O O O Hf O O Hf O Hf Hf Hf O O Hf Hf O Hf O O O O O Hf O O O O O Hf Hf Hf O Hf O Hf O O O O O O Hf O O O O O Hf O Hf O O O O Dy O O O O Dy W O O O O O O O Dy O W Dy O W W O", "tags": "11101110100010000010101010011111000100001110011001001010010111100110010111211111121212222121212112221222111211222212111221212112221111222222112111111111111111111111111111", "positions_angstrom": [[2.232, 0.083, 12.458], [7.988, 1.153, 9.248], [1.863, 5.707, 9.593], [2.651, 1.291, 7.254], [3.693, 9.995, 12.835], [1.083, 9.854, 13.378], [4.216, 8.519, 12.311], [8.625, 1.405, 6.145], [6.953, 6.42, 11.87], [2.862, 2.906, 7.185], [1.826, 6.92, 8.538], [10.411, 3.842, 6.095], [1.482, 3.376, 10.872], [6.499, 3.457, 7.418], [7.624, 4.631, 7.462], [4.256, 3.054, 6.263], [7.015, 5.874, 6.638], [8.949, 10.359, 5.722], [5.795, 8.77, 11.969], [7.37, 8.236, 5.597], [0.25, 10.294, 14.692], [3.783, 0.12, 7.292], [2.533, 4.302, 10.013], [3.461, 9.398, 6.261], [7.162, 7.979, 11.646], [7.291, 8.768, 8.803], [8.755, 1.414, 7.788], [2.635, 1.863, 17.386], [8.76, 2.202, 11.945], [7.366, 3.871, 10.141], [7.684, 1.954, 13.12], [4.914, 4.102, 11.86], [2.096, 7.242, 5.392], [6.136, 8.044, 7.913], [7.091, 1.838, 5.659], [1.094, 3.916, 18.991], [9.135, 4.276, 7.008], [0.604, 6.722, 5.879], [6.324, 7.329, 6.449], [3.176, 3.6, 8.643], [2.215, 1.649, 12.859], [10.257, 2.346, 12.596], [7.011, 2.394, 9.56], [7.843, 4.937, 9.026], [9.776, 2.42, 5.513], [7.695, 8.086, 10.163], [1.581, 8.387, 9.194], [1.421, 3.504, 6.678], [3.222, 7.095, 7.714], [8.526, 3.658, 11.229], [3.409, 7.758, 6.236], [8.639, 8.682, 7.844], [6.694, 5.925, 13.375], [4.869, 7.239, 5.728], [3.574, 8.294, 10.828], [10.0, 7.893, 5.614], [8.78, 8.806, 6.195], [2.026, 10.387, 10.855], [7.026, 10.352, 9.051], [5.982, 4.384, 10.728], [1.258, 2.93, 12.432], [1.695, 3.925, 13.658], [4.793, 2.63, 12.392], [5.224, 0.85, 7.067], [3.758, 9.966, 8.753], [7.839, 4.956, 13.815], [3.567, 4.711, 11.205], [0.204, 5.249, 5.258], [0.657, 6.54, 7.496], [2.751, 9.298, 9.863], [5.748, 2.313, 6.546], [8.852, 1.102, 10.663], [2.405, 0.618, 19.976], [1.192, 2.49, 21.104], [8.03, 2.365, 24.736], [6.259, 9.657, 20.9], [4.36, 0.405, 20.68], [2.579, 2.582, 19.3], [2.424, 7.549, 20.464], [1.283, 4.072, 16.43], [9.386, 2.487, 20.244], [2.78, 5.869, 24.73], [9.619, 7.246, 20.657], [10.472, 2.368, 24.679], [7.474, 0.752, 18.421], [8.032, 5.863, 24.731], [2.773, 9.368, 24.734], [10.425, 7.62, 22.722], [9.176, 7.617, 24.309], [6.42, 3.93, 18.764], [6.59, 9.364, 23.209], [9.141, 3.382, 17.611], [9.177, 0.614, 24.311], [6.737, 5.321, 16.539], [7.703, 4.111, 22.92], [3.968, 3.951, 18.675], [7.798, 7.661, 20.287], [3.924, 0.616, 24.309], [5.176, 0.615, 22.724], [7.705, 0.612, 22.923], [7.667, 2.462, 19.273], [5.176, 7.614, 22.722], [3.924, 7.618, 24.306], [3.926, 4.117, 24.311], [5.603, 7.563, 20.504], [9.376, 8.541, 18.233], [3.908, 3.601, 15.299], [1.34, 5.87, 23.203], [5.202, 4.126, 20.422], [6.259, 5.742, 21.121], [6.59, 5.864, 23.208], [7.704, 7.616, 22.921], [5.176, 4.115, 22.726], [10.427, 0.616, 22.723], [4.687, 0.651, 18.641], [10.473, 5.869, 24.676], [5.121, 4.191, 16.922], [3.969, 2.477, 20.796], [0.327, 0.221, 18.456], [2.454, 7.62, 22.915], [2.455, 0.619, 22.918], [3.968, 6.338, 20.139], [6.589, 2.362, 23.209], [2.207, 2.533, 15.457], [1.337, 9.369, 23.204], [4.214, 5.987, 16.279], [0.325, 0.548, 20.616], [10.468, 9.369, 24.678], [1.34, 2.368, 23.206], [2.779, 2.368, 24.735], [6.539, 2.511, 20.949], [9.04, 5.562, 21.255], [1.188, 6.018, 21.083], [9.148, 9.975, 20.464], [5.215, 9.364, 24.677], [9.177, 4.113, 24.306], [5.221, 2.364, 24.683], [5.222, 5.868, 24.682], [8.025, 9.365, 24.742], [2.455, 4.118, 22.92], [6.302, 2.756, 15.955], [10.399, 4.197, 20.667], [10.426, 4.114, 22.721], [7.613, 9.482, 19.288], [0.685, 1.205, 15.274], [7.857, 8.514, 16.101], [2.474, 9.598, 17.318], [5.015, 9.461, 16.496], [3.285, 5.557, 14.36], [9.996, 5.785, 18.969], [5.243, 5.078, 13.22], [9.148, 10.221, 14.423], [1.107, 9.157, 21.112], [5.916, 7.353, 16.586], [0.492, 9.121, 17.742], [0.374, 9.131, 15.9], [3.751, 0.969, 15.374], [3.86, 8.924, 20.678], [6.038, 8.15, 18.626], [6.377, 10.132, 14.342], [1.361, 7.83, 18.732], [6.558, 7.292, 14.305], [5.647, 1.741, 14.094], [8.293, 8.486, 12.704], [10.399, 4.674, 17.533], [8.082, 3.927, 15.572], [3.76, 7.398, 13.343], [3.857, 0.156, 17.051], [7.712, 9.042, 14.424], [9.689, 5.62, 16.229]]}, "structure_after_r2SCAN": {"cell_angstrom": [10.5, 10.5, 30.0], "elements": "Si Si O O O O Si Si O Si Si Si O O Si O O O O O Si Si Si O Si Si O O Si Si O Si O O O O O Si Si O O O O O O O O O O O Si O Si O O O Si O O O Si O O O O O O O O Si Si O O O O O Hf Hf Hf O O O Hf O O O O O Hf O Hf O Hf O O O O Hf O O Hf O Hf Hf Hf O O Hf Hf O Hf O O O O O Hf O O O O O Hf Hf Hf O Hf O Hf O O O O O O Hf O O O O O Hf O Hf O O O O Dy O O O O Dy W O O O O O O O Dy O W Dy O W W O", "tags": "11101110100010000010101010011111000100001110011001001010010111100110010111211111121212222121212112221222111211222212111221212112221111222222112111111111111111111111111111", "positions_angstrom": [[2.359, -0.079, 12.428], [8.015, 1.13, 9.24], [1.882, 5.696, 9.597], [2.651, 1.291, 7.254], [3.807, 9.787, 12.774], [1.196, 9.649, 13.266], [4.238, 8.265, 12.275], [8.625, 1.405, 6.145], [7.375, 6.22, 11.865], [2.862, 2.906, 7.185], [1.826, 6.92, 8.538], [10.411, 3.842, 6.095], [1.614, 3.287, 10.875], [6.499, 3.457, 7.418], [7.624, 4.631, 7.462], [4.256, 3.054, 6.263], [7.015, 5.874, 6.638], [8.949, 10.359, 5.722], [5.837, 8.371, 12.008], [7.37, 8.236, 5.597], [0.456, 9.99, 14.661], [3.783, 0.12, 7.292], [2.581, 4.3, 10.018], [3.461, 9.398, 6.261], [7.294, 7.797, 11.641], [7.291, 8.768, 8.803], [8.755, 1.414, 7.788], [3.029, 1.404, 17.198], [8.899, 2.128, 11.9], [7.44, 3.847, 10.137], [7.874, 1.829, 13.109], [4.994, 4.055, 11.793], [2.096, 7.242, 5.392], [6.136, 8.044, 7.913], [7.091, 1.838, 5.659], [1.419, 3.196, 18.787], [9.135, 4.276, 7.008], [0.604, 6.722, 5.879], [6.324, 7.329, 6.449], [3.176, 3.6, 8.643], [2.351, 1.483, 12.898], [10.4, 2.252, 12.552], [7.053, 2.374, 9.57], [7.843, 4.937, 9.026], [9.776, 2.42, 5.513], [7.696, 8.038, 10.136], [1.577, 8.38, 9.193], [1.421, 3.504, 6.678], [3.222, 7.095, 7.714], [8.617, 3.587, 11.204], [3.409, 7.758, 6.236], [8.639, 8.682, 7.844], [6.948, 5.688, 13.32], [4.869, 7.239, 5.728], [3.61, 8.18, 10.763], [10.0, 7.893, 5.614], [8.78, 8.806, 6.195], [2.117, 10.346, 10.836], [7.026, 10.352, 9.051], [6.056, 4.401, 10.681], [1.417, 2.799, 12.42], [1.899, 3.749, 13.641], [4.892, 2.56, 12.258], [5.224, 0.85, 7.067], [3.758, 9.966, 8.753], [7.967, 4.612, 13.797], [3.644, 4.706, 11.183], [0.204, 5.249, 5.258], [0.657, 6.54, 7.496], [2.795, 9.239, 9.845], [5.748, 2.313, 6.546], [8.937, 1.053, 10.61], [2.822, -0.039, 19.766], [1.638, 1.826, 20.92], [8.52, 1.688, 24.542], [6.744, 9.007, 20.719], [4.823, -0.253, 20.479], [2.98, 1.954, 19.161], [2.866, 6.911, 20.206], [1.778, 3.749, 16.326], [9.797, 1.822, 20.109], [3.27, 5.192, 24.536], [10.034, 6.677, 20.487], [10.962, 1.69, 24.485], [7.944, 0.114, 18.284], [8.522, 5.186, 24.537], [3.263, 8.691, 24.54], [10.915, 6.943, 22.528], [9.666, 6.94, 24.115], [6.818, 3.281, 18.59], [7.08, 8.687, 23.015], [9.516, 2.812, 17.451], [9.667, -0.063, 24.117], [7.053, 4.82, 16.475], [8.193, 3.434, 22.726], [4.347, 3.367, 18.603], [8.198, 6.946, 20.02], [4.414, -0.061, 24.115], [5.666, -0.062, 22.53], [8.195, -0.065, 22.729], [8.127, 1.847, 19.059], [5.666, 6.937, 22.528], [4.414, 6.94, 24.112], [4.416, 3.44, 24.117], [6.051, 6.916, 20.338], [9.818, 7.862, 18.02], [4.259, 3.206, 15.087], [1.83, 5.192, 23.009], [5.666, 3.431, 20.272], [6.683, 5.072, 20.944], [7.08, 5.186, 23.014], [8.194, 6.939, 22.727], [5.666, 3.438, 22.532], [10.917, -0.061, 22.529], [5.06, 0.093, 18.413], [10.963, 5.192, 24.482], [5.438, 3.706, 16.83], [4.411, 1.786, 20.645], [0.652, -0.392, 18.305], [2.944, 6.943, 22.721], [2.945, -0.058, 22.724], [4.434, 5.764, 19.868], [7.079, 1.685, 23.015], [2.558, 2.144, 15.309], [1.827, 8.692, 23.01], [4.517, 5.53, 16.253], [0.764, -0.144, 20.427], [10.958, 8.692, 24.485], [1.83, 1.691, 23.012], [3.269, 1.691, 24.541], [7.004, 1.839, 20.755], [9.519, 4.943, 21.075], [1.69, 5.357, 20.876], [9.644, 9.11, 20.319], [5.705, 8.687, 24.483], [9.667, 3.436, 24.113], [5.711, 1.687, 24.489], [5.712, 5.191, 24.488], [8.515, 8.688, 24.548], [2.945, 3.441, 22.726], [6.566, 2.286, 15.856], [10.82, 3.546, 20.497], [10.916, 3.437, 22.527], [8.058, 8.806, 19.065], [0.972, 0.857, 15.287], [8.022, 8.331, 16.123], [2.76, 9.186, 17.028], [5.234, 8.889, 16.24], [3.466, 5.285, 14.383], [10.48, 5.258, 18.769], [5.416, 5.004, 13.14], [9.341, 10.032, 14.476], [1.578, 8.488, 20.918], [6.256, 6.85, 16.488], [0.888, 8.546, 17.522], [0.64, 8.678, 15.682], [4.074, 0.566, 15.172], [4.302, 8.286, 20.56], [6.406, 7.646, 18.471], [6.58, 9.978, 14.299], [1.871, 7.283, 18.443], [6.863, 7.042, 14.274], [5.78, 1.567, 13.93], [8.391, 8.45, 12.652], [10.781, 4.128, 17.365], [8.365, 3.41, 15.415], [3.731, 7.163, 13.303], [4.202, -0.322, 16.81], [7.893, 8.873, 14.433], [10.004, 5.003, 16.043]]}, "notes_on_the_results": {"known_limit": "Where our DFT code holds a lanthanide's 4f shell in the core, it uses pslibrary's PAW files with an added f projector. That projector was set by agreement with VASP, so a repeat in VASP isn't wholly independent. "}, "run_times": ["melt and quench of 2 cells with the learned potential PET-MAD, 64 runs (170 atoms): 2,054 to 5,430 s each on 4 vCPUs (AMD EPYC, Intel Xeon).", "r²SCAN relaxation in our DFT code, 128 runs (170 atoms): 115 to 960 s each on 16 vCPUs (AMD EPYC, Intel Xeon).", "HSE06 single point in our DFT code, 4 runs (170 atoms): 704 to 1,156 s each on 16 vCPUs (AMD EPYC, Intel Xeon)."]}